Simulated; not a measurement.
{"formula": "Hf3NiCu2Al3", "space_group": "P-62m", "property": "orbital make-up of the electronic states", "method": {"name": "r²SCAN, with Löwdin's projections of the states", "program": "our DFT code", "known_error": "In our tests on 61 crystals, our DFT code and VASP agreed within 0.05 eV on a centre and 1 point on a share nine times in ten, but another choice of orbitals often changes a share by 10 to 60% of itself, and typically moves a centre by 0.1 eV, or by 0.3 for an early metal's d and 0.7 for a metal's p."}, "notes": ["Our DFT code projects the states on free atoms' orbitals, made orthogonal by Löwdin's method, and our own script averages over energy, so counts and shares are approximate.", "A shell's centre is the mean energy of the middle 80% of its filled states, over all its element's atoms, and its marks are the means around their 10% and 90% points. Its count includes its share of the bonds, so a formally empty shell has one too.", "Energies are from the Fermi level, and states are counted down to −12 eV, or −17 for Hf 5d and Al 3p. A shell may have gaps between its marks, so its centre is a mean and needn't be a level. Weight in a distant band can pull a mark far out, and the centre too.", "Densities of states are of both spins, and are converged to about 5%, except beside narrow peaks and in dips. Those at the Fermi level are averaged over about 0.1 eV, so beside a steep edge they take in its tail.", "The rest of the states lies in shells that aren't named, such as most elements' outer s, or in no orbital, as between the atoms. Most metals' empty p shells aren't projected on, so their neighbours' counts and shares take in part of that weight.", "These states are calculated without spin–orbit coupling, which would split Hf 5d."], "structure": {"cell": {"a": 6.448, "c": 3.953}, "sites": [["Hf", "3f", 0.4128, 0, 0], ["Ni", "1a", 0, 0, 0], ["Cu", "2d", "1/3", "2/3", 0.5], ["Al", "3g", 0.7567, 0, 0.5]], "relaxed_in": "r²SCAN", "starting_structure": "a calculated one from the Open Quantum Materials Database"}, "values": {"filled_shells": {"Hf 5d": {"electrons_per_atom": 3.1, "centre_eV": -2.2, "lower_mark_eV": -5.3, "upper_mark_eV": -0.3}, "Ni 3d": {"electrons_per_atom": 8.8, "centre_eV": -2.48, "lower_mark_eV": -3.4, "upper_mark_eV": -1.3}, "Cu 3d": {"electrons_per_atom": 9.6, "centre_eV": -3.72, "lower_mark_eV": -4.4, "upper_mark_eV": -2.8}, "Al 3p": {"electrons_per_atom": 2.6, "centre_eV": -3.18, "lower_mark_eV": -6.7, "upper_mark_eV": -0.6}}, "states_at_the_fermi_level_per_eV_per_atom": 0.39, "mean_states_per_eV_per_atom_in_ranges_from_the_fermi_level": {"−1.5 to 0 eV": 0.71, "−0.3 to 0 eV": 0.48, "0 to 0.3 eV": 0.3, "0 to 1.5 eV": 0.48}, "shares_at_the_fermi_level_percent": {"Hf 5d": 59, "Al 3p": 19, "Cu 3d": 8, "Ni 3d": 6, "the rest": 8}, "states_at_the_fermi_level_per_eV_per_atom_of_its_element": {"Hf 5d": 0.68, "Ni 3d": 0.21, "Cu 3d": 0.15, "Al 3p": 0.22}}, "ground_state": {"method": "r²SCAN", "program": "our DFT code", "energy_above_hull_meV_per_atom": 0, "magnetic_order": "none"}, "notes_on_the_results": {"notes": ["Within 1.5 eV of the Fermi level the density of states, per eV and atom and averaged over about 0.1 eV, is highest (0.92) at −0.50 eV. It stays above half of that from −1.88 to −0.12 eV, which reaches beyond those 1.5 eV. Within 1.5 eV of the Fermi level it is lowest (0.26) at +0.25 eV."]}, "run_times": {"this_property": ["Our DFT code, r²SCAN single point with density of states (9 atoms, 441 k-points, 2,448-point k-mesh for the density of states): 27 s on 16 vCPUs (AMD EPYC)."]}}